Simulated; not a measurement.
{"series": "A free film of monoclinic (P2₁/c) HfO2 with (011) faces, 8 layers of cations thick, at its crystal's own lattice, bare", "what_changes": "the cell, in which a larger one allows more reconstructions", "about": "These values are gathered from the members' own records, and the series may have further members that aren't given here. A pair of members is compared in the methods that have both. The methods disagree on it if two put it in opposite orders, each by more than any stated margin, and it's otherwise too close to tell if one is within that margin. Signs are counted likewise. A percentage is null where the mean size is within the margin. Agreement between methods doesn't show that they're right.", "quantities": [{"quantity": "the mean surface energy of its two faces, in J/m²", "methods_and_checks": ["Single points, in VASP unless another code is named, on r²SCAN+rVV10 structures that the learned potential PET-MAD searched, at 0 K with static nuclei. One-shot HSE06 is HSE06's energy and levels on r²SCAN+rVV10's orbitals, without self-consistency. r²SCAN+rVV10's bare surface energies, as means over Wulff shapes, against 17 measured on oxides, nearly all by calorimetry on powders: 28% off on average (our mark is 25%), and 7 are too large in size; the changes between them are 79% off (mark 50%), and 37 of 49 go the right way. This missed our marks. The measurements disagree too: monoclinic ZrO2 has 3.45 J/m² by its heat of solution (Radha et al., 2009), and 1.93 by that of adsorbing water (Drazin and Castro, 2015). r²SCAN+rVV10's shifts of the outer atoms, against 18 from diffraction on TiO2, Al2O3, MgO and ZnO: 64% off on average (our mark is 40%), and 12 are too large in size; 16 of 18 have the right sign. This missed our marks. A search with twice the effort, from another seed, found a lower form, by over 0.02 J/m², in 0 of 40 bare films that keep their phase. The largest gain was 0.00 J/m², or 0% of their mean surface energy. The records give the forms so found, but a film with no such start may have missed as much."], "members": [{"member": "1×1", "r²SCAN+rVV10": 1.984, "r²SCAN": 1.752, "PBEsol": 1.634, "LDA": 1.832, "one-shot HSE06": 1.614, "HSE06": 1.61}, {"member": "1×2", "r²SCAN+rVV10": 1.984, "r²SCAN": 1.752, "PBEsol": 1.634, "LDA": 1.833, "one-shot HSE06": 1.614}, {"member": "2×1", "r²SCAN+rVV10": 1.983, "r²SCAN": 1.751, "PBEsol": 1.634, "LDA": 1.833, "one-shot HSE06": 1.614}], "agreement": {"margin": 0.02, "all methods": {"on_each_member's_sign": {"agree": 3, "disagree": 0}, "on_each_pair's_order": {"agree": 0, "disagree": 0, "too_close_to_tell": 3}}, "r²SCAN against r²SCAN+rVV10": {"on_each_member's_sign": {"agree": 3, "disagree": 0}, "on_each_pair's_order": {"agree": 0, "disagree": 0, "too_close_to_tell": 3}, "mean_difference": -0.232, "mean_absolute_difference_as_percent_of_the_mean_size": 11.7, "mean_absolute_difference_in_changes_between_members_as_percent_of_their_mean_size": null}, "PBEsol against r²SCAN+rVV10": {"on_each_member's_sign": {"agree": 3, "disagree": 0}, "on_each_pair's_order": {"agree": 0, "disagree": 0, "too_close_to_tell": 3}, "mean_difference": -0.35, "mean_absolute_difference_as_percent_of_the_mean_size": 17.6, "mean_absolute_difference_in_changes_between_members_as_percent_of_their_mean_size": null}, "LDA against r²SCAN+rVV10": {"on_each_member's_sign": {"agree": 3, "disagree": 0}, "on_each_pair's_order": {"agree": 0, "disagree": 0, "too_close_to_tell": 3}, "mean_difference": -0.151, "mean_absolute_difference_as_percent_of_the_mean_size": 7.6, "mean_absolute_difference_in_changes_between_members_as_percent_of_their_mean_size": null}, "one-shot HSE06 against r²SCAN+rVV10": {"on_each_member's_sign": {"agree": 3, "disagree": 0}, "on_each_pair's_order": {"agree": 0, "disagree": 0, "too_close_to_tell": 3}, "mean_difference": -0.37, "mean_absolute_difference_as_percent_of_the_mean_size": 18.6, "mean_absolute_difference_in_changes_between_members_as_percent_of_their_mean_size": null}}}, {"quantity": "the film's energy over the compound's usual crystal, in meV per cation", "methods_and_checks": ["Single points, in VASP unless another code is named, on r²SCAN+rVV10 structures that the learned potential PET-MAD searched, at 0 K with static nuclei. One-shot HSE06 is HSE06's energy and levels on r²SCAN+rVV10's orbitals, without self-consistency. r²SCAN+rVV10's bare surface energies, as means over Wulff shapes, against 17 measured on oxides, nearly all by calorimetry on powders: 28% off on average (our mark is 25%), and 7 are too large in size; the changes between them are 79% off (mark 50%), and 37 of 49 go the right way. This missed our marks. The measurements disagree too: monoclinic ZrO2 has 3.45 J/m² by its heat of solution (Radha et al., 2009), and 1.93 by that of adsorbing water (Drazin and Castro, 2015). r²SCAN+rVV10's shifts of the outer atoms, against 18 from diffraction on TiO2, Al2O3, MgO and ZnO: 64% off on average (our mark is 40%), and 12 are too large in size; 16 of 18 have the right sign. This missed our marks. A search with twice the effort, from another seed, found a lower form, by over 0.02 J/m², in 0 of 40 bare films that keep their phase. The largest gain was 0.00 J/m², or 0% of their mean surface energy. The records give the forms so found, but a film with no such start may have missed as much."], "members": [{"member": "1×1", "r²SCAN+rVV10": 576.9, "r²SCAN": 509.5, "PBEsol": 475.2, "LDA": 532.8, "one-shot HSE06": 469.5, "HSE06": 468.1}, {"member": "1×2", "r²SCAN+rVV10": 576.8, "r²SCAN": 509.4, "PBEsol": 475.2, "LDA": 532.9, "one-shot HSE06": 469.4}, {"member": "2×1", "r²SCAN+rVV10": 576.8, "r²SCAN": 509.2, "PBEsol": 475.2, "LDA": 533.0, "one-shot HSE06": 469.3}], "agreement": {"margin": 3.0, "all methods": {"on_each_member's_sign": {"agree": 3, "disagree": 0}, "on_each_pair's_order": {"agree": 0, "disagree": 0, "too_close_to_tell": 3}}, "r²SCAN against r²SCAN+rVV10": {"on_each_member's_sign": {"agree": 3, "disagree": 0}, "on_each_pair's_order": {"agree": 0, "disagree": 0, "too_close_to_tell": 3}, "mean_difference": -67.5, "mean_absolute_difference_as_percent_of_the_mean_size": 11.7, "mean_absolute_difference_in_changes_between_members_as_percent_of_their_mean_size": null}, "PBEsol against r²SCAN+rVV10": {"on_each_member's_sign": {"agree": 3, "disagree": 0}, "on_each_pair's_order": {"agree": 0, "disagree": 0, "too_close_to_tell": 3}, "mean_difference": -102.0, "mean_absolute_difference_as_percent_of_the_mean_size": 17.6, "mean_absolute_difference_in_changes_between_members_as_percent_of_their_mean_size": null}, "LDA against r²SCAN+rVV10": {"on_each_member's_sign": {"agree": 3, "disagree": 0}, "on_each_pair's_order": {"agree": 0, "disagree": 0, "too_close_to_tell": 3}, "mean_difference": -43.9, "mean_absolute_difference_as_percent_of_the_mean_size": 7.6, "mean_absolute_difference_in_changes_between_members_as_percent_of_their_mean_size": null}, "one-shot HSE06 against r²SCAN+rVV10": {"on_each_member's_sign": {"agree": 3, "disagree": 0}, "on_each_pair's_order": {"agree": 0, "disagree": 0, "too_close_to_tell": 3}, "mean_difference": -107.0, "mean_absolute_difference_as_percent_of_the_mean_size": 18.6, "mean_absolute_difference_in_changes_between_members_as_percent_of_their_mean_size": null}}}, {"quantity": "the film's gap, in eV", "methods_and_checks": ["Single points, in VASP unless another code is named, on r²SCAN+rVV10 structures that the learned potential PET-MAD searched, at 0 K with static nuclei. One-shot HSE06 is HSE06's energy and levels on r²SCAN+rVV10's orbitals, without self-consistency. The crystals' ionisation energies in HSE06, one-shot or self-consistent, against 9 from photoemission on oxides and GaN: 7% off on average (our mark is 10%), and 3 are too large in size; the changes between them are 71% off (mark 50%), and 24 of 27 go the right way. This missed our marks. A search with twice the effort, from another seed, found a lower form, by over 0.02 J/m², in 0 of 40 bare films that keep their phase. The largest gain was 0.00 J/m², or 0% of their mean surface energy. The records give the forms so found, but a film with no such start may have missed as much. One-shot gaps are wider than self-consistent ones by 10% in TiO2, 32% in CeO2, and within 5% of them in our other compounds that had both."], "members": [{"member": "1×1", "r²SCAN+rVV10": 4.5, "one-shot HSE06": 5.5, "HSE06": 5.37}, {"member": "1×2", "r²SCAN+rVV10": 4.5, "one-shot HSE06": 5.5}, {"member": "2×1", "r²SCAN+rVV10": 4.5, "one-shot HSE06": 5.5}], "agreement": {"margin": 0.05, "all methods": {"on_each_member's_sign": {"agree": 3, "disagree": 0}, "on_each_pair's_order": {"agree": 0, "disagree": 0, "too_close_to_tell": 3}}, "one-shot HSE06 against r²SCAN+rVV10": {"on_each_member's_sign": {"agree": 3, "disagree": 0}, "on_each_pair's_order": {"agree": 0, "disagree": 0, "too_close_to_tell": 3}, "mean_difference": 1.0, "mean_absolute_difference_as_percent_of_the_mean_size": 22.2, "mean_absolute_difference_in_changes_between_members_as_percent_of_their_mean_size": null}}}, {"quantity": "the crystal's ionisation energy through the film's faces, as their mean, in eV", "methods_and_checks": ["Single points, in VASP unless another code is named, on r²SCAN+rVV10 structures that the learned potential PET-MAD searched, at 0 K with static nuclei. One-shot HSE06 is HSE06's energy and levels on r²SCAN+rVV10's orbitals, without self-consistency. The crystals' ionisation energies in HSE06, one-shot or self-consistent, against 9 from photoemission on oxides and GaN: 7% off on average (our mark is 10%), and 3 are too large in size; the changes between them are 71% off (mark 50%), and 24 of 27 go the right way. This missed our marks. A search with twice the effort, from another seed, found a lower form, by over 0.02 J/m², in 0 of 40 bare films that keep their phase. The largest gain was 0.00 J/m², or 0% of their mean surface energy. The records give the forms so found, but a film with no such start may have missed as much. One-shot gaps are wider than self-consistent ones by 10% in TiO2, 32% in CeO2, and within 5% of them in our other compounds that had both."], "members": [{"member": "1×1", "r²SCAN+rVV10": 6.36, "one-shot HSE06": 7.1, "HSE06": 7.02}, {"member": "1×2", "r²SCAN+rVV10": 6.36, "one-shot HSE06": 7.1}, {"member": "2×1", "r²SCAN+rVV10": 6.37, "one-shot HSE06": 7.1}], "agreement": {"margin": 0.05, "all methods": {"on_each_member's_sign": {"agree": 3, "disagree": 0}, "on_each_pair's_order": {"agree": 0, "disagree": 0, "too_close_to_tell": 3}}, "one-shot HSE06 against r²SCAN+rVV10": {"on_each_member's_sign": {"agree": 3, "disagree": 0}, "on_each_pair's_order": {"agree": 0, "disagree": 0, "too_close_to_tell": 3}, "mean_difference": 0.737, "mean_absolute_difference_as_percent_of_the_mean_size": 11.6, "mean_absolute_difference_in_changes_between_members_as_percent_of_their_mean_size": null}}}, {"quantity": "the mean surface stress, in N/m", "methods_and_checks": ["Single points, in VASP unless another code is named, on r²SCAN+rVV10 structures that the learned potential PET-MAD searched, at 0 K with static nuclei. One-shot HSE06 is HSE06's energy and levels on r²SCAN+rVV10's orbitals, without self-consistency. It hasn't been checked against measurements. A search with twice the effort, from another seed, found a lower form, by over 0.02 J/m², in 0 of 40 bare films that keep their phase. The largest gain was 0.00 J/m², or 0% of their mean surface energy. The records give the forms so found, but a film with no such start may have missed as much."], "members": [{"member": "1×1", "r²SCAN+rVV10": 0.19}, {"member": "1×2", "r²SCAN+rVV10": 0.22}, {"member": "2×1", "r²SCAN+rVV10": 0.22}]}]}